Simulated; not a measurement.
{"formula": "BiRhS", "space_group": "P2_13", "property": "point defect", "of": {"defect": "As on S's site"}, "method": {"name": "HSE06 supercell at one k-point, with the atoms held where r²SCAN left them after a search in PBEsol, and corrected for its size", "program": "VASP 6.6.1, with our DFT code for the band gap and the permittivities, our DFT code for the step to the valence-band top, and pydefect 0.10.1 for the correction", "known_error": "Only two deep acceptors' levels were checked, which were 0.06 and 0.13 eV deeper than measured. Any check of this hybrid's levels against measurement, here or in the notes, used r²SCAN's step from the supercell's highest filled level to the valence-band top. None was repeated with the hybrid's own step, which is used here. That step is calculated in our DFT code, and is taken to be the same in VASP."}, "notes": ["Charges from +1 to −1 were calculated, in a supercell of 48 atoms whose images lie 10.7 Å apart. There, at one mean-value k-point, away from Γ, VASP relaxed six defect structures with PBEsol, and then, with r²SCAN, the best at each charge that the defect held. A relaxation stops, often at its first step in the second functional, once it is predicted to gain under 4 meV more in the first or 8 meV in the second, and that gain is counted. One that runs out of steps may have up to 50 meV left. The size correction (after Kumagai and Oba) uses a static permittivity of 32.", "This method can miss carriers that trap themselves on low-spin Co in its oxides, so it may miss one on Rh here, and a shallow level may in truth be deep.", "Only the nearest neighbours are listed, so longer bonds may be left out.", "A shallow level's depth isn't the hybrid's own, since the model takes its mass and permittivity from the study in r²SCAN.", "The remaining notes are on the crystal's structure and ground state.", "Without spin–orbit coupling, the gap in r²SCAN of a compound of Pb, Bi or Po can be far wider than the real one, as it is in PbTe and Bi₂Te₃.", "With spin–orbit coupling a gap in r²SCAN is usually too narrow, so it needn't be nearer the real one than the gap without."], "caution": "Some of these results are doubtful; see the notes after them.", "structure": {"cell": {"a": 6.183}, "sites": [["Bi", "4a", 0.3723, 0.3723, 0.3723], ["Rh", "4a", 0.0205, 0.0205, 0.0205], ["S", "4a", 0.6185, 0.6185, 0.6185]], "relaxed_in": "r²SCAN", "starting_structure": "a calculated one from the Materials Project"}, "values": {"host_band_gap_eV": 0.94, "stable_charges": null, "transition_levels": [{"charges": "0/-1", "above_valence_band_eV": 0.0, "below_conduction_band_eV": 0.94, "kind": "shallow acceptor"}]}, "ground_state": {"method": "r²SCAN", "program": "our DFT code", "energy_above_hull_meV_per_atom": 0, "magnetic_order": "none"}, "notes_on_the_results": {"notes": ["VASP then ran HSE06 on two of the defect's structures and on the perfect cell, with the atoms held. Those are the states that were stable in r²SCAN or might become so, and the hybrid hasn't tested any other charge. The valence-band top is the perfect cell's highest level, moved by HSE06's own step from its k-point to the true top, and the gap of 0.9 eV is HSE06's by our DFT code. These values leave out spin–orbit coupling, which narrows the ground state's gap by 0.14 eV. The step from the perfect cell's highest filled level to the valence-band top is 0.35 eV, by two HSE06 runs in our DFT code on r²SCAN's structures: the perfect supercell at its one k-point, and the crystal's own cell on a k-mesh. Having only one k-point shifts that level, usually downwards through the exact exchange, and counting the step from it cancels that error.", "The level (0/−1) is shallow: no deeper state of its hole was found, and a hydrogen-like model with a calculated band mass of 0.46 free-electron masses binds it by under 0.01 eV.", "Counting from the valence-band top, the study from r²SCAN's energies, in the same gap, has (0/−1) shallow, under 0.01 eV from the valence-band top by a hydrogen-like model.", "At a charge of −1, it has 3 Rh at 2.48 Å and 1 Bi at 2.69 Å, where S had 3 Rh at 2.47 Å and 1 Bi at 2.64 Å.", "In HSE06 some of the charge is in a band at a charge of 0, so that state is left out.", "These further numbers aren't settled. A state at a charge of 0 isn't counted, since some of the charge is in a band. If it is counted, then by HSE06's own states, at 0 and −1, (0/−1) lies 0.05 eV above the valence-band top. The energy of so spread a hole depends on the cell. At its one k-point, the perfect crystal's highest filled level lies 0.35 eV below the valence-band top, and the hole gains up to 0.14 eV by exchange with itself.", "This study doesn't settle the stable charges, so no value is given for them."]}, "run_times": {"this_property": ["Our DFT code, HSE06 single point with band energies (12 atoms, 54 k-points, bands at 4 k-points): 71 s on 16 vCPUs (AMD EPYC).", "Our DFT code, HSE06 single point (12 atoms, 54 k-points): 29 s on 16 vCPUs (AMD EPYC).", "Our DFT code, r²SCAN single point with band energies (12 atoms, 5×5×5 k-mesh, bands at 4 k-points): 12 s on 4 vCPUs (AMD EPYC).", "Our DFT code, r²SCAN DFPT Γ-point phonons, permittivity and Born charges with their ground state (12 atoms, 5×5×5 k-mesh, further k-points of its own for the field's response): 50 s on 16 vCPUs (AMD EPYC).", "pydefect, finite-size charge corrections, 6 runs: 2 s each on 4 vCPUs, summing to 12 s.", "Our DFT code, HSE06 single point of the perfect supercell for the step to the valence-band top (48 atoms, 1 k-point): 71 s on 16 vCPUs (Intel Xeon).", "Our DFT code, HSE06 single point with band edges for the step to the valence-band top (12 atoms, 64 k-points): 2.8 min on 16 vCPUs (Intel Xeon).", "Its runs, timed or not, include those on the perfect crystal, and the semilocal search for the defect's structures."]}}